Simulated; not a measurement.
{"formula": "Nb2Ni2Pt", "space_group": "P4/mbm", "property": "relaxed structure and formation energy", "method": {"name": "r²SCAN", "program": "dft", "known_error": "On alloys and other crystals with few anions or none in our tests, it missed measured formation enthalpies by 0.05 eV per atom and volumes by 1.5% on average. Its competing phases and elements may have used any of our builds. Put on one zero, their energies agreed within 0.13 meV per atom in nine of ten, but about one magnetic run in fifty ended in another state."}, "notes": ["A learned potential took the relaxation's first steps, and DFT finished it. No distortion of lower symmetry was looked for, except any that an order of spins or orbitals brings, so the crystal may be unstable against one.", "The values with spin–orbit coupling rest on a further run, with no atom moved. All the others leave it out.", "The hull is built from a list of measured and predicted phases of these elements, in the same method. Most of those were relaxed by a learned potential and then loosely by DFT, which in a few left the potential's cell as it was.", "In our tests the cohesive energies of 22 transition metals missed by 0.4 eV per atom on average, and a compound carries its elements' errors in proportion.", "The states at the Fermi level are averaged over about 0.1 eV.", "The formation energy is relative to bcc Nb, ferromagnetic fcc Ni and fcc Pt.", "Our list of phases has no other structure of this formula, so none was compared."], "values": {"formation_energy_eV_per_atom": -0.402, "energy_above_hull_meV_per_atom": 46, "cohesive_energy_eV_per_atom": 5.97, "band_gap_eV": 0.0, "states_at_fermi_level_per_eV_per_atom": 0.7, "unenhanced_sommerfeld_coefficient_mJ_per_K2_per_mol_of_atoms": 1.65, "density_g_per_cm3": 11.52, "volume_Å3_per_atom": 14.36, "magnetic_order": "none", "formation_energy_with_spin_orbit_eV_per_atom": -0.402, "band_gap_with_spin_orbit_eV": 0.0, "states_at_fermi_level_with_spin_orbit_per_eV_per_atom": 0.69, "dimensions_of_bonding": 3, "is_polar": false, "nearest_neighbours_Å": {"Ni–Ni": 2.37, "Nb–Ni": 2.48, "Ni–Pt": 2.61}, "neighbours": {"Nb": "6 Ni (2 at 2.48 and 4 at 2.60 Å), 4 Pt at 2.94 Å and 3 Nb (2 at 3.27 and 1 at 3.28 Å)", "Ni": "1 Ni at 2.37 Å, 6 Nb (2 at 2.48 and 4 at 2.60 Å) and 2 Pt at 2.61 Å", "Pt": "4 Ni at 2.61 Å, 8 Nb at 2.94 Å and 2 Pt at 3.27 Å"}, "lowest_mixture_of_other_formulas": [{"formula": "NbNi3", "space_group": "Pmmn", "share_of_atoms": 0.533, "formation_energy_eV_per_atom": -0.281, "structure_is_from": "the Materials Project"}, {"formula": "NbPt", "space_group": "P4/mmm", "share_of_atoms": 0.333, "formation_energy_eV_per_atom": -0.71, "structure_is_by_analogy": true}, {"formula": "Nb3Pt", "space_group": "Pm-3n", "share_of_atoms": 0.133, "formation_energy_eV_per_atom": -0.457, "structure_is_from": "the Materials Project"}], "energy_above_that_mixture_meV_per_atom": 46}, "structure": {"cell": {"a": 6.623, "c": 3.274}, "sites": [["Nb", "4g", 0.175, 0.675, 0], ["Ni", "4h", 0.3734, 0.8734, 0.5], ["Pt", "2b", 0, 0, 0.5]], "relaxed_in": "r²SCAN", "before_relaxation": {"source": "a calculated one from the Alexandria database", "space_group": "P4/mbm", "cell": {"a": 6.677, "c": 3.311}, "sites": [["Nb", "4g", 0.1747, 0.6747, 0], ["Ni", "4h", 0.3735, 0.8735, 0.5], ["Pt", "2b", 0, 0, 0.5]]}}, "notes_on_the_results": {"notes": ["No lower state came from starting with parallel or opposed spins."]}, "run_times": {"relaxation_and_ground_state": ["The learned potential PET-OMat, first guess at the structure, which DFT may not use (10 atoms): 7 s on 4 vCPUs (AMD EPYC).", "r²SCAN single point, 10 runs: from 11 s (10 atoms, 216 k-points, light settings) to 61 s (20 atoms, 108 k-points, spin-polarised, light settings) on 4 vCPUs (Intel Xeon), summing to 4.9 min.", "r²SCAN single point (20 atoms, 108 k-points, spin-polarised, light settings): 20 s on 16 vCPUs (Intel Xeon).", "r²SCAN relaxation (10 atoms, 252 k-points, 6 steps): 27 s on 4 vCPUs (Intel Xeon).", "r²SCAN single point with band energies (10 atoms, 300 k-points, bands at 168 k-points): 8 s on 16 vCPUs (Intel Xeon).", "r²SCAN single point with density of states (10 atoms, 225 k-points, 1,800-point k-mesh for the density of states): 7 s on 16 vCPUs (Intel Xeon).", "r²SCAN+SOC single point with density of states (10 atoms, 225 k-points, 1,800-point k-mesh for the density of states): 36 s on 16 vCPUs (Intel Xeon).", "Together these used 41 vCPU-minutes."]}}